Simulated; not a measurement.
{"formula": "Y2CuAl3", "space_group": "P6_3/mmc", "property": "relaxed structure and formation energy", "method": {"name": "r²SCAN", "program": "dft", "known_error": "On alloys and other crystals with few anions or none in our tests, it missed measured formation enthalpies by 0.05 eV per atom and volumes by 1.5% on average. Its competing phases and elements may have used any of our builds. Put on one zero, their energies agreed within 0.13 meV per atom in nine of ten, but about one magnetic run in fifty ended in another state."}, "notes": ["A learned potential took the relaxation's first steps, and DFT finished it. No distortion of lower symmetry was looked for, except any that an order of spins or orbitals brings, so the crystal may be unstable against one.", "The hull is built from a list of measured and predicted phases of these elements, in the same method. Most of those were relaxed by a learned potential and then loosely by DFT, which in a few left the potential's cell as it was.", "In our tests the cohesive energies of 22 transition metals missed by 0.4 eV per atom on average, and a compound carries its elements' errors in proportion.", "The states at the Fermi level are averaged over about 0.1 eV.", "The formation energy is relative to hcp Y (ferromagnetic in r²SCAN, unlike the real metal; the moments lower that metal by about 40 meV per Y atom), fcc Cu and fcc Al."], "structure": {"cell": {"a": 5.542, "c": 8.671}, "sites": [["Y", "4f", "1/3", "2/3", 0.0684], ["Cu", "2a", 0, 0, 0], ["Al", "6h", 0.8332, 0.6664, 0.25]], "relaxed_in": "r²SCAN", "before_relaxation": {"source": "a calculated one from the Alexandria database", "space_group": "P6_3/mmc", "cell": {"a": 5.564, "c": 8.702}, "sites": [["Y", "4f", "1/3", "2/3", 0.0686], ["Cu", "2a", 0, 0, 0], ["Al", "6h", 0.8328, 0.6656, 0.25]]}}, "values": {"formation_energy_eV_per_atom": -0.499, "energy_above_hull_meV_per_atom": 33, "cohesive_energy_eV_per_atom": 4.32, "band_gap_eV": 0.0, "states_at_fermi_level_per_eV_per_atom": 0.5, "unenhanced_sommerfeld_coefficient_mJ_per_K2_per_mol_of_atoms": 1.17, "density_g_per_cm3": 4.64, "volume_Å3_per_atom": 19.22, "magnetic_order": "none", "dimensions_of_bonding": 3, "is_polar": false, "nearest_neighbours_Å": {"Cu–Al": 2.69, "Y–Y": 3.15}, "neighbours": {"Y": "4 Y (1 at 3.15 and 3 at 3.41 Å), 9 Al at 3.19 Å and 3 Cu at 3.25 Å", "Cu": "6 Al at 2.69 Å and 6 Y at 3.25 Å [icosahedron]", "Al": "2 Cu at 2.69 Å, 4 Al at 2.77 Å and 6 Y at 3.19 Å [icosahedron]"}, "lowest_mixture_of_other_formulas": [{"formula": "YAl2", "space_group": "Fd-3m", "share_of_atoms": 0.5, "formation_energy_eV_per_atom": -0.581, "structure_is_from": "the Materials Project"}, {"formula": "YCuAl", "space_group": "P-62m", "share_of_atoms": 0.5, "formation_energy_eV_per_atom": -0.483, "structure_is_from": "the Materials Project"}], "energy_above_that_mixture_meV_per_atom": 33}, "notes_on_the_results": {"notes": ["Another structure of this formula, one from Alexandria in space group Cm, is level with the crystal, and its volume is about 6% larger.", "No lower state came from starting with parallel or opposed spins."]}, "run_times": {"relaxation_and_ground_state": ["The learned potential PET-MAD, first guess at the structure, which DFT may not use (12 atoms): 9 s on 4 vCPUs (Intel Xeon).", "r²SCAN single point, 10 runs (12 atoms): from 12 s (196 k-points, light settings) to 33 s (196 k-points, spin-polarised, light settings) on 4 vCPUs (Intel Xeon), summing to 3.9 min.", "r²SCAN single point, 2 runs (24 atoms, 96 k-points, spin-polarised, light settings): 33 to 41 s each on 16 vCPUs (Intel Xeon).", "r²SCAN relaxation (12 atoms, 245 k-points, 5 steps): 7 s on 16 vCPUs (Intel Xeon).", "r²SCAN single point with band energies (12 atoms, 245 k-points, bands at 95 k-points): 5 s on 16 vCPUs (AMD EPYC).", "Together these used 39 vCPU-minutes."]}}